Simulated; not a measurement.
{"formula": "Y3Ru3InGa8", "space_group": "Pm-3m", "property": "electric field gradients and quadrupole couplings", "method": {"name": "r²SCAN", "program": "dft", "known_error": "In our tests on 74 crystals, 83 quadrupole couplings of various elements lay typically 10% from the measured ones, and within 25% four times in five, though small ones can be far off."}, "notes": ["The gradients are for atoms at rest. Vzz is the tensor's principal value of largest size. A coupling is the size of eQVzz/h, for the isotope's tabulated quadrupole moment Q (Stone, IAEA, INDC(NDS)-0833, 2021).", "Spin–orbit coupling is left out, which can move the gradients at and beside In. In our tests it moved some heavy elements' by next to nothing, and Bi's in Bi₂Se₃ by over half."], "caution": "Some of these results are doubtful; see the notes after them.", "structure": {"cell": {"a": 6.418}, "sites": [["Y", "3c", 0, 0.5, 0.5], ["Ru", "3d", 0.5, 0, 0], ["In", "1b", 0.5, 0.5, 0.5], ["Ga", "8g", 0.2078, 0.2078, 0.2078]], "relaxed_in": "r²SCAN", "starting_structure": "a calculated one, made by putting other elements into a structure from the Materials Project or the Crystallography Open Database and relaxing it with the learned potential PET-OMat"}, "values": {"sites": {"Y": {"Vzz_1e21_V_per_m2": 8.31, "asymmetry": 0.0}, "Ru": {"Vzz_1e21_V_per_m2": 3.01, "asymmetry": 0.0, "isotope": "101Ru", "quadrupole_coupling_size_MHz": 33.4, "highest_NQR_line_MHz": 10.0}, "In": {"Vzz_1e21_V_per_m2": 0.0}, "Ga": {"Vzz_1e21_V_per_m2": 10.5, "asymmetry": 0.0, "Vzz_axis": "along ⟨111⟩", "isotope": "69Ga", "quadrupole_coupling_size_MHz": 43.5, "highest_NQR_line_MHz": 21.8}}}, "ground_state": {"method": "r²SCAN", "program": "dft", "energy_above_hull_meV_per_atom": 0, "magnetic_order": "none"}, "notes_on_the_results": {"notes": ["Among the atoms of Ga, Vzz lies along 4 different directions.", "By Löwdin's projections, Ga's p orbital along the axis of Vzz holds 0.61 electrons, and the two across it 0.78 each on average. These counts move charge from anions to cations, so they compare only between sites with like neighbours, and to about 0.03 electron. In our tests an imbalance of under 0.2 electron followed the gradient poorly.", "At Y and Ru, a coarser mesh of k-points may change the gradient by up to a quarter, or by 0.04 × 10²¹ V/m² where it is small."]}, "run_times": {"this_property": ["r²SCAN single point with electric field gradients, 2 runs (15 atoms): 14 s (500 k-points) and 18 s (686 k-points) on 4 vCPUs (Intel Xeon).", "r²SCAN single point (15 atoms, 500 k-points): 21 s on 4 vCPUs (AMD EPYC).", "Together these used 3.5 vCPU-minutes."]}}